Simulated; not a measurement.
{"material": "amorphous Sc₀.₇Tm₀.₃O₀.₉₁N₀.₃₉ on GaN", "family": "amorphous insulators on GaN and silicon carbide", "design": {"channel": "GaN", "host": "Sc", "guest": "Tm", "share": 0.3, "nitrogen": 0.3}, "what": "band alignment of amorphous Sc₀.₇Tm₀.₃O₀.₉₁N₀.₃₉ on GaN(0001)", "method": "The line-up is the mean of 10 stacks in r²SCAN, and the insulator's edges are the median of 6 vibrating cells in dielectric-dependent PBE0. All were quenched with the learned potential PET-MAD. The channel's edges are HSE06's, with spin–orbit coupling. The code is our DFT code, but for the channel's lattice and spin–orbit shift and the permittivity, which are VASP's. The interfaces are abrupt, with no interlayer. A stack has a gap if r²SCAN gives it over 0.3 eV at its one k-point. The others are averaged in, and the barriers are unsound if they are the majority. The optical permittivity is from r²SCAN in VASP.", "check_against_measurements": {"summary": "Barriers for holes were compared with 18 photoemission values from three groups, mostly of simple oxides on GaN. A change of insulator within one group's values was 0.63 eV off, against 1.03 eV for predicting no change, but among the metal oxides alone it was hardly better than predicting no change. Barriers for electrons failed the same check (1.6 eV off, no better than no change), and oxynitrides, the interface's own dipole and the other properties are unchecked.", "properties": {"barrier for holes": {"bar": "missed, with an error in a change of 0.63 eV, where 0.5 was allowed and predicting no change gives 1.03", "least_change_taken_as_resolved": "0.65 eV"}}, "failed": {"barrier for electrons": "an error in a change of 1.63 eV, against a bar of 0.50 and 1.60 for predicting no change"}}, "known_limit": "Against 12 measured cases on GaN and SiC, ten of this method's conduction edges were within about 0.8 eV, as often high as low. MgO's was about 3 eV too low, and that of an oxide of Al and Ti 1.5 eV too high. So a change in the barrier for electrons between insulators was no better than predicting none. Where our DFT code holds a lanthanide's 4f shell in the core, it uses pslibrary's PAW files with an added f projector. That projector was set by agreement with VASP, so a repeat in VASP isn't wholly independent.", "caveats": ["The learned potential treated Tm as Lu. DFT has Tm with its 4f shell in the core, so the edges leave out any 4f levels.", "By our own rule, a cell is partly crystallised if its cations' strongest Bragg peak is over half a perfect crystal's. Glassy ones have 0.15 to 0.4 of it, and some lie between.", "The hybrid's gaps of these glasses can miss those of real films by about 2 eV either way. Silica's is 9.9 eV against a measured 8.9 (Afanas'ev and Stesmans, 2000), and MgO's barriers on GaN are 2.3 eV for holes and 0.1 for electrons, against a measured 1.2 and 2.8 (Supardan and colleagues, 2019)."], "percent_of_stacks_with_a_gap": 90.0, "channel_gap_ev": 3.154, "values": {"electron_barrier_ev": 1.311, "hole_barrier_ev": -0.63, "insulator_gap_ev": 3.835}, "standard_errors_of_sampling": {"electron_barrier_ev": 0.201, "hole_barrier_ev": 0.191, "insulator_gap_ev": 0.133}, "partly_crystallised_but_counted_with_the_rest": {"stacks": "2 of 10", "cells_of_the_glass": "2 of 6"}, "definitions": "The barrier for holes is the channel's valence edge less the insulator's, and that for electrons is the insulator's conduction edge less the channel's. By our own rule, the glass's valence edge passes over one filled level for every 20 anions, which in oxides usually puts it 0.2 to 0.7 eV under the highest, and with nitrogen can put it further. Its conduction edge passes over up to as many empty levels that are spread over fewer than ten atoms.", "run_times": ["r²SCAN and HSE06 on the channel's crystal in our DFT code (4 atoms): 11 s on 16 vCPUs (Intel Xeon).", "melt, quench and vibrations of the glass with PET-MAD, 6 runs (106 atoms): 1,548 to 1,839 s each on 4 vCPUs (AMD EPYC).", "r²SCAN relaxation of the glass in our DFT code, 6 runs (106 atoms): 360 to 896 s each on 16 vCPUs (Intel Xeon).", "levels of the glass in our DFT code, once with HSE06 and twice with dielectric-dependent PBE0, 6 runs (106 atoms): 479 to 901 s each on 16 vCPUs (Intel Xeon).", "melt and quench of the insulator on the channel with PET-MAD, 10 runs (291 atoms): 1,025 to 1,827 s each on 16 vCPUs (AMD EPYC).", "r²SCAN relaxation of the stack in our DFT code, 10 runs (381 atoms): 615 to 1,310 s each on 16 vCPUs (Intel Xeon)."]}